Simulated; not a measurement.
{"formula": "Mg2MnN3", "space_group": "Cmc2_1", "property": "orbital make-up of the electronic states", "method": {"name": "r²SCAN, with Löwdin's projections of the states", "program": "our DFT code", "known_error": "In our tests on 61 crystals, our DFT code and VASP agreed within 0.05 eV on a centre and 1 point on a share nine times in ten, but another choice of orbitals often changes a share by 10 to 60% of itself, and typically moves a centre by 0.1 eV, or by 0.3 for an early metal's d and 0.7 for a metal's p."}, "notes": ["Our DFT code projects the states on free atoms' orbitals, made orthogonal by Löwdin's method, and our own script averages over energy, so counts and shares are approximate.", "A shell's centre is the mean energy of the middle 80% of its filled states, over all its element's atoms, and its marks are the means around their 10% and 90% points. Its count includes its share of the bonds, so a formally empty shell has one too.", "What a shell has below the lowest energy that is counted, as in the 2s bands of N, O and F, is left out, so its count can be short.", "Energies are from the valence-band top, and states are counted down to −12 eV. A shell may have gaps between its marks, so its centre is a mean and needn't be a level. Weight in a distant band can pull a mark far out, and the centre too.", "The shares of the highest filled and the lowest empty state are means over any states that are degenerate with them. Those within 0.3 eV can differ, since a flatter band nearby can outweigh that state.", "The rest of the states lies in shells that aren't named, such as most elements' outer s, or in no orbital, as between the atoms. Most metals' empty p shells aren't projected on, so their neighbours' counts and shares take in part of that weight.", "The remaining notes are on the crystal's structure and ground state.", "r²SCAN can choose the wrong magnetic order, or give one to a crystal that really has none."], "caution": "The crystal's structure or ground state is in some doubt; see the notes after the results.", "values": {"filled_shells": {"Mn 3d": {"electrons_per_atom": 5.0, "centre_eV": -4.15, "lower_mark_eV": -5.8, "upper_mark_eV": -1.1}, "N 2p": {"electrons_per_atom": 4.5, "centre_eV": -3.51, "lower_mark_eV": -5.5, "upper_mark_eV": -1.4}}, "shares_within_0.3_eV_of_the_valence_band_top_percent": {"N 2p": 56, "Mn 3d": 38, "the rest": 5}, "shares_within_0.3_eV_of_the_conduction_band_bottom_percent": {"Mn 3d": 57, "N 2p": 31, "the rest": 13}, "shares_of_the_highest_filled_state_percent": {"N 2p": 57, "Mn 3d": 39, "the rest": 5}, "shares_of_the_lowest_empty_state_percent": {"Mn 3d": 61, "N 2p": 27, "the rest": 11}}, "structure": {"cell": {"a": 9.894, "b": 5.77, "c": 4.913}, "sites": [["Mg", "8b", 0.1635, 0.1692, 0], ["Mn", "4a", 0, 0.3344, 0.4911], ["N", "4a", 0, 0.372, 0.1222], ["N", "8b", 0.1478, 0.1852, 0.5686]], "relaxed_in": "r²SCAN", "starting_structure": "a calculated one from the Materials Project"}, "ground_state": {"method": "r²SCAN", "program": "our DFT code", "energy_above_hull_meV_per_atom": 110, "magnetic_order": "antiferromagnetic", "kind_of_order_is_decided_in_this_method": false}, "notes_on_the_results": {"notes": ["The remaining notes are on the crystal's structure and ground state.", "The magnetic order is undecided, since the lowest states are too close to rank with confidence.", "The gap depends on the order: in r²SCAN and on the same k-points, another state, with a net moment of 2.0 μB per formula unit, has a gap that is 0.28 eV narrower.", "Without a U, the gap in r²SCAN of a compound with moments on an open d shell can be several times too narrow."]}, "run_times": {"this_property": ["Our DFT code, r²SCAN single point with density of states (24 atoms, 90 k-points, 660-point k-mesh for the density of states, spin-polarised): 3.6 min on 16 vCPUs (AMD EPYC)."]}}